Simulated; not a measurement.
{"formula": "YBiRuO6", "space_group": "P-31c", "property": "electric field gradients and quadrupole couplings", "method": {"name": "r²SCAN", "program": "dft", "known_error": "In our tests on 74 crystals, none a known magnet or with a U, 83 quadrupole couplings lay typically 10% from the measured ones, but small ones can be far off, and in four salts with nearly degenerate d orbitals Fe's Mössbauer splittings were mostly 1.6 to 3 times too large."}, "notes": ["The gradients are for atoms at rest. Vzz is the tensor's principal value of largest size. A coupling is the size of eQVzz/h, for the isotope's tabulated quadrupole moment Q (Stone, IAEA, INDC(NDS)-0833, 2021, and for Bi arXiv:2503.19488). The gradients are calculated with harder PAW data than usual, which can change the gradients at elements other than Bi by about a tenth.", "Spin–orbit coupling is left out, which can move the gradients at and beside Bi. In our tests it moved some heavy elements' by next to nothing, and Bi's in Bi₂Se₃ by over half.", "The gradients are those of the magnetic state, whose order, uneven filling of the orbitals or slight distortion can give a site a gradient or an asymmetry that the structure's symmetry forbids. Where it makes a site's atoms differ, the largest is given. An NQR line leaves out the hyperfine field of that order, which would split it.", "The remaining notes are on the crystal's structure and ground state.", "Without a U, r²SCAN can turn an insulating oxide or halide with moments into a metal.", "The magnetic orders were compared without spin–orbit coupling, which is strong on Ru, and can change which is lowest.", "r²SCAN can give a metal moments that are too large, or that the real one lacks, and can choose the wrong order."], "caution": "Some of these results are doubtful; see the notes after them.", "values": {"sites": {"Y": {"Vzz_1e21_V_per_m2": 6.99, "asymmetry": 0.0}, "Bi": {"Vzz_1e21_V_per_m2": -0.6, "asymmetry": 0.0, "Vzz_axis": "along c", "isotope": "209Bi", "quadrupole_coupling_size_MHz": 6.16, "highest_NQR_line_MHz": 1.03}, "Ru": {"Vzz_1e21_V_per_m2": -0.33, "asymmetry": 0.0, "isotope": "101Ru", "quadrupole_coupling_size_MHz": 3.7, "highest_NQR_line_MHz": 1.11}, "O": {"Vzz_1e21_V_per_m2": 8.29, "asymmetry": 0.55, "isotope": "17O", "quadrupole_coupling_size_MHz": 5.13, "highest_NQR_line_MHz": 1.46}}}, "structure": {"cell": {"a": 5.486, "c": 9.245}, "sites": [["Y", "2c", "1/3", "2/3", 0.25], ["Bi", "2b", 0, 0, 0], ["Ru", "2d", "2/3", "1/3", 0.25], ["O", "12i", 0.0405, 0.3738, 0.6322]], "relaxed_in": "r²SCAN", "starting_structure": "a calculated one from the Alexandria database"}, "ground_state": {"method": "r²SCAN", "program": "dft", "energy_above_hull_meV_per_atom": 112, "magnetic_order": "ferromagnetic"}, "notes_on_the_results": {"notes": ["By Löwdin's projections, Bi's p orbital along the axis of Vzz holds 0.52 electrons, and the two across it 0.51 each on average. These counts move charge from anions to cations, so they compare only between sites with like neighbours, and to about 0.03 electron. In our tests an imbalance of under 0.2 electron followed the gradient poorly.", "At Y, Ru and O, a coarser mesh of k-points may change the gradient by up to a quarter, or by 0.04 × 10²¹ V/m² where it is small."]}, "run_times": {"this_property": ["r²SCAN single point with electric field gradients, 2 runs (18 atoms, spin-polarised, 800 eV cutoff): 86 s (486 k-points) and 2.4 min (1,008 k-points) on 16 vCPUs (AMD EPYC).", "r²SCAN single point (18 atoms, 600 k-points, spin-polarised): 38 s on 16 vCPUs (AMD EPYC).", "Together these used 71 vCPU-minutes."]}}